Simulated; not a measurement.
{"material": "amorphous SiO₂/largely crystalline HfO₂ with an oxide layer of 75% Dy and 25% Ti", "family": "dipole layers between amorphous silica and largely crystalline hafnia", "design": {"dopant": "Dy", "codopant": "Ti", "share": 25}, "added_cations_1e14_per_cm2": {"Dy": 5.44, "Ti": 1.81}, "method": "Learned potentials made this structure. NEP89 quenched the two films, and PET-MAD relaxed them, and then, with every mass set to 25 u, melted the middle of the stack at 5000 K, held it at 3200 K for 4.5 ps, cooled it to 1400 K in 9 ps and then to 100 K, and relaxed it. r²SCAN in our DFT code at 500 eV (PAW, Γ point, dipole correction) then relaxed it for up to 12 steps, towards 0.12 eV/Å. Atoms tagged 0 stayed where the potentials put them, and those tagged 2 moved as one body. The undoped stacks' and crystalline oxides' values were calculated beforehand in our DFT code, with the same PAW files. A threshold shift is the vacuum step of a blank, which is the same stack with a layer of HfO₂, less this stack's. The learned potential is poor for open 4f shells, so it melted Y in place of Dy, and only the DFT relaxation tells the two apart. There Dy is trivalent, with its 4f electrons held in the core, so their levels are left out of the gap.", "check_against_measurements": "This method missed its check: for six elements, differences between mean shifts were 0.32 V off, where 0.25 was allowed and predicting no change gives 0.44. That supports a large change's direction, and not its size. The other quantities are unchecked. Measured with Dy alone, in other stacks: about −0.25 V from a 1 nm cap, of which an unknown share reached the interface (Van Elshocht et al., Journal of Vacuum Science and Technology B 27, 209, 2009). Measured with Ti alone, in other stacks: about +0.25 V for 1 nm of its oxide (Maeng et al., Applied Physics Letters 96, 082905, 2010).", "limits": "There is no silicon channel, gate metal or fixed charge, and the layer was put at the interface by hand. The potentials have no explicit long-range electrostatics. PET-MAD's energies favour large dipoles more than r²SCAN's do, so it probably exaggerates differences between layers. The slab's free faces can set its gap. The melt's height is fixed by an assumed volume for each oxide, which the added thickness mostly repeats.", "note": "This is one small glass. Its step scatters from glass to glass by 0.6 to 1.2 V, depending on the layer, so only the mean of many is a prediction. A state's shares are as our DFT code divides it among the atoms, and another division would give other shares.", "caution": "Some of these results are doubtful; see the notes after them.", "zero_of_the_shifts": "The blank only adds HfO₂ to HfO₂, which should shift nothing, yet its vacuum step lies 0.26 ± 0.05 V from that of the stack with no layer, for an unknown cause. So the zero of these shifts is unsure by about that much, and those from the blank were mostly more negative than the measured ones. This layer's mean shift is negative from the blank and positive from the stack with no layer, so the calculation doesn't show which way it moves a threshold.", "threshold_shift_of_all_cells_V": {"mean": -0.188, "standard_error": 0.069, "cells": 127, "mean_from_the_stack_with_no_layer": 0.077}, "r2SCAN": {"vacuum_step_hafnia_less_silica_eV": -2.506, "slab_gap_eV": 3.628, "highest_filled_state_shares": {"Si": 0.03, "O": 0.95, "Hf": 0.0, "Dy": 0.01, "Ti": 0.0}, "lowest_empty_state_shares": {"Si": 0.0, "O": 0.2, "Hf": 0.06, "Dy": 0.0, "Ti": 0.74}, "threshold_shift_V": 0.201, "largest_force_left_eV_per_angstrom": 0.057, "dopants": {"Dy": {"effective_coordination_number": 5.52, "oxygen_bond_angstrom": 2.285, "share_of_its_oxygens_on_Si": 0.66, "share_of_its_oxygens_on_Hf": 0.34}, "Ti": {"effective_coordination_number": 4.36, "oxygen_bond_angstrom": 1.883, "share_of_its_oxygens_on_Si": 0.2, "share_of_its_oxygens_on_Hf": 0.7}}, "Si_O_Si_bridges": 39, "oxygens_on_one_Si": 18, "O_O_bonds": 0}, "structure_from_the_learned_potentials": {"cell_angstrom": [10.5, 10.5, 29.0], "elements": "Si O Si Si Si O O Si O O Si O O O O O Si O Si O O O O Si O Si Si O O O O Si O O O Si Si Si O O O Si Si Si Si O Si O O O O O O Si O O Si O O O O O O O O O Si O O Si O O Hf Hf O O O O Hf O Hf O O O O O O O Hf O O O O Hf Hf O O O Hf Hf O O Hf Hf O O O Hf O O O O O O O Hf Hf O Hf O O O O O O O O Hf O Hf O Hf Hf O O Hf O Hf O Hf O Hf Hf O Dy O Dy O O O O Dy Dy Dy O O Dy O O Ti Ti O O O O", "tags": "000101000001100001110101011000110100001110110110101011000011010011101011212221211122111211212222122122212211221122212211112211121211211221221111111111111111111111111", "positions_angstrom": [[4.517, 4.554, 6.072], [3.075, 4.313, 6.766], [4.161, 9.939, 6.09], [9.76, 0.062, 12.281], [8.043, 7.101, 6.155], [4.469, 0.49, 10.035], [4.951, 3.144, 5.416], [3.866, 0.668, 8.57], [1.1, 3.578, 8.432], [8.564, 9.489, 8.521], [5.426, 1.963, 6.433], [9.554, 9.894, 10.85], [9.261, 0.418, 18.762], [9.339, 2.092, 8.161], [1.422, 2.11, 6.325], [8.844, 5.83, 5.559], [1.598, 0.598, 6.906], [8.34, 0.433, 12.918], [4.976, 1.22, 11.391], [8.681, 7.447, 10.305], [9.036, 8.365, 6.217], [3.656, 4.572, 10.669], [6.899, 2.22, 6.998], [0.624, 7.982, 13.256], [2.257, 0.732, 8.384], [4.199, 6.099, 10.511], [9.425, 8.724, 9.724], [7.51, 6.721, 7.653], [4.508, 1.939, 7.787], [8.569, 0.456, 6.264], [0.682, 7.29, 11.752], [1.653, 8.025, 10.534], [5.689, 4.797, 7.179], [5.76, 5.409, 18.348], [2.621, 10.382, 5.87], [6.006, 6.187, 7.952], [9.541, 4.578, 6.274], [8.461, 1.982, 6.779], [2.897, 7.029, 10.144], [5.456, 6.122, 9.472], [0.508, 8.285, 9.385], [9.264, 9.726, 7.054], [3.185, 3.696, 11.938], [3.194, 8.552, 14.748], [1.624, 3.633, 6.88], [7.163, 7.427, 12.804], [1.892, 6.984, 16.924], [5.227, 0.574, 5.618], [4.864, 6.49, 11.936], [0.638, 4.596, 6.015], [1.566, 3.742, 12.021], [5.017, 7.252, 7.231], [2.207, 9.359, 11.196], [6.196, 6.107, 12.795], [9.304, 4.631, 7.908], [4.519, 5.859, 5.081], [5.155, 7.275, 5.604], [0.322, 10.137, 7.098], [0.283, 9.607, 13.178], [6.272, 2.093, 11.264], [6.736, 7.377, 5.22], [2.135, 7.768, 13.779], [4.384, 8.617, 5.183], [4.37, 9.854, 7.729], [4.915, 0.153, 12.618], [9.508, 3.631, 10.316], [0.579, 2.824, 12.949], [8.979, 3.137, 5.758], [2.575, 10.042, 14.741], [10.008, 3.449, 8.793], [3.562, 2.111, 11.679], [9.728, 3.626, 13.223], [3.7, 2.952, 22.398], [1.924, 6.669, 19.816], [8.943, 1.541, 21.913], [3.702, 1.58, 23.873], [1.953, 4.07, 22.096], [3.669, 8.108, 20.22], [0.201, 2.955, 22.394], [7.138, 0.49, 15.715], [5.333, 1.633, 19.82], [0.363, 5.538, 19.996], [5.448, 1.541, 21.912], [3.698, 6.839, 23.844], [4.78, 8.496, 14.502], [7.35, 8.235, 15.477], [5.741, 0.257, 18.471], [1.955, 9.326, 22.084], [7.163, 4.211, 17.441], [4.189, 4.898, 16.332], [7.2, 4.4, 23.917], [8.072, 2.326, 17.63], [3.697, 4.397, 23.919], [0.203, 8.21, 22.365], [5.448, 5.548, 23.482], [8.949, 4.067, 22.102], [9.81, 7.294, 13.911], [3.706, 9.636, 23.903], [8.953, 0.285, 23.49], [10.449, 9.269, 18.541], [5.448, 4.068, 22.106], [0.202, 4.4, 23.911], [7.203, 8.206, 22.369], [3.75, 4.281, 18.286], [0.2, 6.84, 23.836], [5.446, 6.795, 21.89], [1.555, 2.095, 14.024], [9.059, 6.32, 19.784], [5.458, 9.324, 22.087], [1.952, 6.799, 21.886], [1.548, 0.122, 18.488], [9.639, 9.402, 16.632], [7.198, 1.582, 23.874], [0.204, 9.637, 23.903], [0.202, 1.581, 23.864], [3.792, 9.568, 18.5], [3.704, 8.207, 22.366], [7.198, 6.84, 23.845], [5.552, 1.378, 16.602], [3.672, 5.549, 19.879], [7.195, 4.932, 12.174], [7.229, 7.419, 20.179], [8.944, 6.796, 21.887], [7.207, 9.637, 23.908], [5.351, 2.858, 18.104], [1.824, 8.119, 18.161], [7.108, 2.526, 20.318], [1.952, 5.548, 23.475], [5.076, 8.043, 18.07], [7.198, 2.954, 22.4], [8.488, 4.482, 19.052], [9.071, 7.41, 16.059], [8.95, 5.548, 23.477], [3.165, 7.59, 16.098], [0.213, 8.167, 20.247], [5.455, 0.286, 23.491], [1.956, 1.543, 21.911], [8.899, 2.328, 19.512], [8.953, 9.325, 22.085], [1.956, 0.286, 23.488], [6.396, 3.287, 15.733], [2.038, 1.708, 19.681], [5.345, 6.88, 19.717], [9.34, 7.448, 18.16], [2.055, 1.364, 16.066], [5.755, 5.656, 14.302], [6.679, 9.505, 13.767], [3.852, 0.165, 16.856], [7.828, 5.807, 16.468], [3.713, 2.914, 20.194], [2.399, 2.75, 17.961], [8.989, 6.254, 11.966], [8.153, 2.869, 11.842], [5.651, 7.005, 16.102], [2.222, 5.699, 17.846], [10.229, 1.452, 16.108], [2.477, 0.331, 12.682], [0.268, 2.602, 20.192], [3.662, 0.392, 19.991], [4.804, 3.955, 14.932], [8.831, 0.695, 16.712], [4.098, 2.257, 15.425], [0.574, 6.88, 16.091], [0.154, 1.435, 12.052], [3.901, 4.083, 13.314]]}, "structure_after_r2SCAN": {"cell_angstrom": [10.5, 10.5, 29.0], "elements": "Si O Si Si Si O O Si O O Si O O O O O Si O Si O O O O Si O Si Si O O O O Si O O O Si Si Si O O O Si Si Si Si O Si O O O O O O Si O O Si O O O O O O O O O Si O O Si O O Hf Hf O O O O Hf O Hf O O O O O O O Hf O O O O Hf Hf O O O Hf Hf O O Hf Hf O O O Hf O O O O O O O Hf Hf O Hf O O O O O O O O Hf O Hf O Hf Hf O O Hf O Hf O Hf O Hf Hf O Dy O Dy O O O O Dy Dy Dy O O Dy O O Ti Ti O O O O", "tags": "000101000001100001110101011000110100001110110110101011000011010011101011212221211122111211212222122122212211221122212211112211121211211221221111111111111111111111111", "positions_angstrom": [[4.517, 4.554, 6.072], [3.075, 4.313, 6.766], [4.161, 9.939, 6.09], [9.816, 0.168, 12.248], [8.043, 7.101, 6.155], [4.473, 0.556, 10.044], [4.951, 3.144, 5.416], [3.866, 0.668, 8.57], [1.1, 3.578, 8.432], [8.564, 9.489, 8.521], [5.426, 1.963, 6.433], [9.596, 9.973, 10.835], [9.389, 0.605, 18.786], [9.339, 2.092, 8.161], [1.422, 2.11, 6.325], [8.844, 5.83, 5.559], [1.598, 0.598, 6.906], [8.406, 0.552, 12.899], [4.988, 1.299, 11.391], [8.734, 7.506, 10.343], [9.036, 8.365, 6.217], [3.701, 4.663, 10.723], [6.899, 2.22, 6.998], [0.692, 8.099, 13.254], [2.257, 0.732, 8.384], [4.236, 6.184, 10.524], [9.458, 8.779, 9.73], [7.51, 6.721, 7.653], [4.508, 1.939, 7.787], [8.569, 0.456, 6.264], [0.738, 7.385, 11.767], [1.691, 8.108, 10.528], [5.689, 4.797, 7.179], [5.888, 5.561, 18.447], [2.621, 10.382, 5.87], [6.006, 6.187, 7.952], [9.541, 4.578, 6.274], [8.461, 1.982, 6.779], [2.934, 7.107, 10.151], [5.477, 6.151, 9.477], [0.537, 8.341, 9.387], [9.264, 9.726, 7.054], [3.227, 3.788, 11.987], [3.279, 8.675, 14.747], [1.624, 3.633, 6.88], [7.228, 7.556, 12.813], [1.979, 7.135, 16.929], [5.227, 0.574, 5.618], [4.917, 6.62, 11.932], [0.638, 4.596, 6.015], [1.61, 3.855, 12.081], [5.017, 7.252, 7.231], [2.234, 9.452, 11.176], [6.249, 6.246, 12.789], [9.304, 4.631, 7.908], [4.519, 5.859, 5.081], [5.155, 7.275, 5.604], [0.322, 10.137, 7.098], [0.334, 9.716, 13.168], [6.282, 2.177, 11.288], [6.736, 7.377, 5.22], [2.213, 7.909, 13.766], [4.384, 8.617, 5.183], [4.37, 9.854, 7.729], [4.938, 0.235, 12.622], [9.524, 3.641, 10.317], [0.62, 2.902, 12.966], [8.979, 3.137, 5.758], [2.653, 10.161, 14.773], [10.008, 3.449, 8.793], [3.588, 2.201, 11.709], [9.759, 3.687, 13.243], [3.818, 3.201, 22.401], [2.03, 6.897, 19.823], [9.061, 1.79, 21.916], [3.82, 1.828, 23.876], [2.071, 4.319, 22.099], [3.777, 8.343, 20.226], [0.319, 3.204, 22.397], [7.235, 0.662, 15.714], [5.454, 1.853, 19.824], [0.464, 5.788, 20.058], [5.566, 1.79, 21.915], [3.816, 7.088, 23.847], [4.865, 8.62, 14.492], [7.443, 8.412, 15.463], [5.864, 0.45, 18.496], [2.073, 9.575, 22.087], [7.255, 4.385, 17.457], [4.354, 5.094, 16.382], [7.318, 4.649, 23.92], [8.145, 2.482, 17.653], [3.815, 4.646, 23.922], [0.322, 8.458, 22.368], [5.566, 5.797, 23.485], [9.067, 4.316, 22.105], [9.881, 7.416, 13.93], [3.824, 9.884, 23.906], [9.071, 0.534, 23.493], [10.564, 9.467, 18.528], [5.566, 4.316, 22.11], [0.32, 4.649, 23.914], [7.321, 8.455, 22.372], [3.865, 4.484, 18.321], [0.318, 7.088, 23.839], [5.564, 7.044, 21.893], [1.593, 2.164, 14.04], [9.151, 6.506, 19.785], [5.576, 9.573, 22.09], [2.071, 7.048, 21.889], [1.681, 0.313, 18.481], [9.717, 9.578, 16.642], [7.316, 1.83, 23.877], [0.323, 9.886, 23.906], [0.32, 1.83, 23.867], [3.925, 9.773, 18.515], [3.822, 8.456, 22.369], [7.316, 7.089, 23.848], [5.676, 1.553, 16.617], [3.766, 5.782, 19.899], [7.239, 5.058, 12.186], [7.344, 7.635, 20.183], [9.062, 7.045, 21.89], [7.325, 9.885, 23.911], [5.459, 3.041, 18.112], [1.924, 8.298, 18.135], [7.226, 2.76, 20.322], [2.07, 5.797, 23.478], [5.182, 8.219, 18.069], [7.316, 3.202, 22.402], [8.631, 4.664, 19.029], [9.146, 7.587, 16.07], [9.068, 5.796, 23.48], [3.258, 7.703, 16.086], [0.347, 8.428, 20.252], [5.573, 0.534, 23.494], [2.074, 1.792, 21.914], [9.015, 2.521, 19.518], [9.071, 9.574, 22.088], [2.074, 0.534, 23.492], [6.502, 3.455, 15.742], [2.154, 1.91, 19.675], [5.46, 7.086, 19.72], [9.454, 7.63, 18.176], [2.182, 1.517, 16.081], [5.827, 5.808, 14.303], [6.752, 9.64, 13.728], [3.989, 0.322, 16.851], [7.878, 6.008, 16.504], [3.83, 3.142, 20.204], [2.538, 2.93, 17.97], [9.055, 6.359, 12.019], [8.157, 2.999, 11.842], [5.736, 7.181, 16.088], [2.307, 5.862, 17.867], [10.348, 1.638, 16.181], [2.501, 0.412, 12.685], [0.386, 2.81, 20.19], [3.782, 0.622, 19.992], [4.9, 4.124, 14.959], [8.929, 0.878, 16.722], [4.196, 2.44, 15.47], [0.652, 7.048, 16.107], [0.246, 1.517, 12.035], [3.955, 4.191, 13.356]]}, "notes_on_the_results": {"known_limit": "Where our DFT code holds a lanthanide's 4f shell in the core, it uses pslibrary's PAW files with an added f projector. That projector was set by agreement with VASP, so a repeat in VASP isn't wholly independent. "}, "run_times": ["melt and quench of 2 cells with the learned potential PET-MAD, 64 runs (165 atoms): 1,990 to 5,839 s each on 4 vCPUs (AMD EPYC, Intel Xeon).", "r²SCAN relaxation in our DFT code, 128 runs (165 atoms): 114 to 1,464 s each on 16 vCPUs (AMD EPYC, Intel Xeon).", "HSE06 single point in our DFT code, 4 runs (165 atoms): 517 to 882 s each on 16 vCPUs (AMD EPYC)."]}